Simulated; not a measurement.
{"material": "amorphous SiO₂/largely crystalline HfO₂ with an oxide layer of 75% Cs and 25% Pb", "family": "dipole layers between amorphous silica and largely crystalline hafnia", "design": {"dopant": "Cs", "codopant": "Pb", "share": 25}, "added_cations_1e14_per_cm2": {"Cs": 5.44, "Pb": 1.81}, "method": "Learned potentials made this structure. NEP89 quenched the two films, and PET-MAD relaxed them, and then, with every mass set to 25 u, melted the middle of the stack at 5000 K, held it at 3200 K for 4.5 ps, cooled it to 1400 K in 9 ps and then to 100 K, and relaxed it. r²SCAN at 500 eV (PAW, Γ point, dipole correction) then relaxed it for up to 12 steps, towards 0.12 eV/Å. Atoms tagged 0 stayed where the potentials put them, and those tagged 2 moved as one body. The undoped stacks' and crystalline oxides' values were calculated beforehand in the DFT code, with the same PAW files. A threshold shift is the vacuum step of a blank, which is the same stack with a layer of HfO₂, less this stack's.", "check_against_measurements": "This method missed its check: for six elements, differences between mean shifts were 0.32 V off, where 0.25 was allowed and predicting no change gives 0.44. That supports a large change's direction, and not its size. The other quantities are unchecked. No measured shift was compared for Cs. No measured shift was compared for Pb.", "limits": "There is no silicon channel, gate metal or fixed charge, and the layer was put at the interface by hand. The potentials have no explicit long-range electrostatics. PET-MAD's energies favour large dipoles more than r²SCAN's do, so it probably exaggerates differences between layers. The slab's free faces can set its gap. The melt's height is fixed by an assumed volume for each oxide, which the added thickness mostly repeats.", "note": "This is one small glass. Its step scatters from glass to glass by 0.6 to 1.2 V, depending on the layer, so only the mean of many is a prediction. A state's shares are as the DFT code divides it among the atoms, and another division would give other shares.", "zero_of_the_shifts": "The blank only adds HfO₂ to HfO₂, which should shift nothing, yet its vacuum step lies 0.26 ± 0.05 V from that of the stack with no layer, for an unknown cause. So the zero of these shifts is unsure by about that much, and those from the blank were mostly more negative than the measured ones.", "threshold_shift_of_all_cells_V": {"mean": -2.036, "standard_error": 0.105, "cells": 127, "mean_from_the_stack_with_no_layer": -1.767}, "r2SCAN": {"vacuum_step_hafnia_less_silica_eV": 1.336, "slab_gap_eV": 2.671, "highest_filled_state_shares": {"O": 0.89, "Si": 0.0, "Hf": 0.03, "Pb": 0.07, "Cs": 0.0}, "lowest_empty_state_shares": {"O": 0.64, "Si": 0.34, "Hf": 0.0, "Pb": 0.0, "Cs": 0.02}, "threshold_shift_V": -2.885, "largest_force_left_eV_per_angstrom": 0.231, "dopants": {"Cs": {"effective_coordination_number": 5.55, "oxygen_bond_angstrom": 3.116, "share_of_its_oxygens_on_Si": 0.59, "share_of_its_oxygens_on_Hf": 0.41}, "Pb": {"effective_coordination_number": 3.06, "oxygen_bond_angstrom": 2.286, "share_of_its_oxygens_on_Si": 0.33, "share_of_its_oxygens_on_Hf": 0.67}}, "Si_O_Si_bridges": 47, "oxygens_on_one_Si": 3, "O_O_bonds": 0}, "structure_from_the_learned_potentials": {"cell_angstrom": [10.5, 10.5, 30.0], "elements": "O O Si O O O O O O O Si O O O Si Si O O Si Si O O Si Si O O Si O Si Si O Si Si Si Si Si O Si Si O Si O Si O O O O O Si O O O O O O Si O O O O O O O Si O O Si O O O O O Hf O O Hf O O O O O Hf Hf Hf O Hf O O O O Hf O O O Hf O O Hf Hf O O O O O O O Hf O O O Hf Hf Hf O O O O O O O O Hf O O O Hf Hf Hf O Hf O Hf O O Hf O O O O Hf Hf Hf O O Pb Cs Cs O O Cs Cs O Pb Cs O Cs O", "tags": "0101110100101101000010010111110001110000000001010000111101111101111110002112122122111122222122111122112112122111211221212211211212222112112212211111111111111", "positions_angstrom": [[8.918, 8.432, 8.226], [3.246, 0.146, 12.063], [9.775, 1.052, 6.993], [7.881, 10.259, 9.971], [9.568, 8.456, 10.829], [5.544, 0.712, 10.895], [4.837, 8.443, 7.824], [10.046, 6.819, 12.817], [6.283, 1.078, 8.44], [0.777, 1.049, 6.405], [6.475, 7.848, 11.685], [5.702, 6.305, 5.396], [0.777, 0.69, 11.06], [4.869, 6.375, 9.775], [7.134, 6.383, 6.268], [1.899, 1.054, 12.19], [3.78, 4.45, 5.141], [2.109, 9.531, 5.28], [1.842, 8.138, 6.122], [5.511, 2.351, 7.794], [7.706, 8.236, 12.687], [2.535, 3.349, 7.095], [4.111, 5.93, 5.792], [8.396, 3.72, 10.394], [6.579, 3.515, 7.572], [1.152, 9.081, 15.428], [0.313, 1.662, 9.815], [4.091, 4.63, 11.642], [9.348, 8.23, 12.46], [8.394, 8.763, 9.734], [4.159, 5.885, 7.416], [8.142, 3.76, 7.294], [2.794, 3.078, 8.664], [0.34, 10.167, 14.541], [2.535, 4.135, 11.388], [10.226, 5.162, 12.629], [8.94, 2.442, 6.693], [2.239, 0.499, 5.978], [9.228, 8.556, 6.636], [8.087, 7.658, 5.866], [5.133, 6.892, 8.259], [8.111, 5.044, 6.269], [3.501, 2.99, 5.83], [4.367, 2.756, 8.863], [4.866, 2.257, 6.32], [10.023, 2.891, 10.449], [2.849, 6.98, 5.473], [6.704, 4.465, 10.516], [3.508, 9.333, 8.154], [3.264, 0.193, 7.26], [6.653, 6.576, 7.81], [2.259, 8.384, 7.691], [7.126, 7.842, 10.18], [1.297, 5.033, 11.964], [2.379, 2.629, 12.019], [4.395, 10.088, 11.097], [0.204, 7.961, 6.178], [2.437, 4.247, 9.742], [7.638, 2.234, 10.595], [5.946, 6.385, 12.118], [5.192, 8.837, 11.76], [9.999, 0.598, 15.554], [8.663, 4.085, 8.805], [6.849, 0.989, 9.973], [3.622, 9.685, 9.714], [9.024, 4.795, 11.521], [5.438, 5.336, 10.943], [1.762, 1.925, 9.095], [10.058, 4.444, 14.014], [9.102, 10.183, 6.384], [2.8, 1.732, 5.048], [9.939, 0.973, 8.612], [10.35, 8.012, 24.526], [3.272, 9.609, 19.545], [5.722, 8.078, 20.754], [6.849, 2.764, 24.528], [4.676, 2.752, 20.858], [1.602, 4.058, 24.9], [3.349, 1.289, 23.138], [5.185, 5.385, 21.339], [10.348, 9.264, 22.942], [3.349, 2.763, 24.526], [6.736, 9.889, 20.488], [10.317, 6.172, 20.367], [6.622, 1.424, 19.678], [8.485, 8.014, 18.223], [8.6, 1.619, 24.952], [3.349, 6.54, 23.14], [6.85, 6.539, 23.14], [8.598, 9.308, 24.9], [8.6, 5.427, 23.427], [8.551, 10.33, 21.311], [10.35, 6.542, 23.136], [1.598, 1.617, 24.95], [3.379, 1.071, 20.458], [1.039, 7.951, 20.697], [5.006, 0.145, 21.353], [0.038, 2.74, 20.91], [3.35, 8.013, 24.527], [5.099, 1.617, 24.952], [10.486, 1.125, 19.715], [10.363, 4.226, 19.729], [10.349, 1.29, 23.14], [3.784, 1.508, 18.559], [6.787, 6.628, 18.616], [5.1, 6.867, 24.952], [4.782, 6.131, 18.394], [6.848, 9.263, 22.944], [10.348, 4.014, 22.946], [7.098, 9.418, 18.61], [6.9, 6.462, 20.661], [10.342, 9.716, 20.6], [6.851, 8.012, 24.527], [1.617, 5.384, 21.336], [3.429, 6.663, 19.766], [5.095, 4.058, 24.901], [8.596, 4.059, 24.902], [10.077, 9.301, 18.587], [6.85, 1.29, 23.14], [5.903, 2.97, 16.712], [8.602, 6.867, 24.952], [5.099, 0.177, 23.427], [8.576, 5.478, 21.353], [2.138, 2.726, 20.767], [3.349, 4.013, 22.942], [3.356, 4.418, 20.749], [6.826, 2.947, 21.072], [1.598, 0.177, 23.425], [6.721, 4.146, 19.535], [5.099, 5.427, 23.428], [5.098, 9.307, 24.9], [8.598, 0.178, 23.427], [6.849, 4.012, 22.944], [10.028, 6.531, 18.436], [3.042, 8.292, 20.869], [1.597, 9.308, 24.898], [8.654, 2.508, 21.427], [8.646, 7.773, 20.359], [3.349, 9.262, 22.943], [10.349, 2.763, 24.528], [5.389, 2.713, 18.519], [1.598, 5.428, 23.428], [1.598, 6.867, 24.952], [1.294, 0.725, 13.649], [0.775, 0.297, 17.516], [8.304, 2.039, 13.714], [6.786, 5.917, 15.002], [9.929, 9.422, 13.362], [1.665, 0.008, 21.357], [4.652, 9.685, 16.867], [3.114, 3.77, 15.632], [8.754, 7.682, 16.271], [0.271, 6.972, 16.076], [8.866, 3.599, 17.439], [4.327, 6.564, 16.659], [0.414, 6.199, 9.121], [4.003, 4.307, 18.72]]}, "structure_after_r2SCAN": {"cell_angstrom": [10.5, 10.5, 30.0], "elements": "O O Si O O O O O O O Si O O O Si Si O O Si Si O O Si Si O O Si O Si Si O Si Si Si Si Si O Si Si O Si O Si O O O O O Si O O O O O O Si O O O O O O O Si O O Si O O O O O Hf O O Hf O O O O O Hf Hf Hf O Hf O O O O Hf O O O Hf O O Hf Hf O O O O O O O Hf O O O Hf Hf Hf O O O O O O O O Hf O O O Hf Hf Hf O Hf O Hf O O Hf O O O O Hf Hf Hf O O Pb Cs Cs O O Cs Cs O Pb Cs O Cs O", "tags": "0101110100101101000010010111110001110000000001010000111101111101111110002112122122111122222122111122112112122111211221212211211212222112112212211111111111111", "positions_angstrom": [[8.918, 8.432, 8.226], [3.277, 0.163, 12.05], [9.775, 1.052, 6.993], [7.904, 10.267, 9.941], [9.563, 8.418, 10.784], [5.565, 0.692, 10.883], [4.837, 8.443, 7.824], [10.082, 6.79, 12.732], [6.283, 1.078, 8.44], [0.777, 1.049, 6.405], [6.484, 7.852, 11.686], [5.702, 6.305, 5.396], [0.826, 0.659, 10.996], [4.87, 6.377, 9.765], [7.134, 6.383, 6.268], [1.924, 1.072, 12.132], [3.78, 4.45, 5.141], [2.109, 9.531, 5.28], [1.842, 8.138, 6.122], [5.511, 2.351, 7.794], [7.732, 8.24, 12.655], [2.535, 3.349, 7.095], [4.111, 5.93, 5.792], [8.399, 3.714, 10.392], [6.579, 3.515, 7.572], [1.453, 9.031, 15.021], [0.32, 1.654, 9.808], [4.104, 4.635, 11.61], [9.377, 8.204, 12.426], [8.385, 8.76, 9.731], [4.159, 5.885, 7.416], [8.142, 3.76, 7.294], [2.794, 3.078, 8.664], [0.453, 10.111, 14.389], [2.554, 4.151, 11.344], [10.247, 5.136, 12.556], [8.94, 2.442, 6.693], [2.239, 0.499, 5.978], [9.228, 8.556, 6.636], [8.087, 7.658, 5.866], [5.133, 6.892, 8.259], [8.111, 5.044, 6.269], [3.501, 2.99, 5.83], [4.367, 2.756, 8.863], [4.866, 2.257, 6.32], [10.028, 2.881, 10.435], [2.849, 6.98, 5.473], [6.704, 4.458, 10.497], [3.508, 9.333, 8.154], [3.264, 0.193, 7.26], [6.653, 6.576, 7.81], [2.259, 8.384, 7.691], [7.086, 7.874, 10.157], [1.313, 5.046, 11.888], [2.406, 2.631, 11.905], [4.412, 10.079, 11.096], [0.204, 7.961, 6.178], [2.45, 4.275, 9.697], [7.64, 2.235, 10.583], [5.962, 6.385, 12.092], [5.197, 8.839, 11.786], [10.131, 0.427, 15.492], [8.663, 4.085, 8.805], [6.865, 0.987, 9.968], [3.632, 9.672, 9.713], [9.039, 4.825, 11.446], [5.45, 5.338, 10.933], [1.754, 1.935, 9.062], [10.096, 4.363, 13.902], [9.102, 10.183, 6.384], [2.8, 1.732, 5.048], [9.939, 0.973, 8.612], [10.936, 7.65, 23.911], [3.852, 9.344, 18.81], [6.242, 7.6, 19.818], [7.435, 2.403, 23.913], [5.283, 2.446, 20.226], [2.188, 3.696, 24.285], [3.935, 0.927, 22.524], [5.767, 5.081, 20.738], [10.934, 8.902, 22.327], [3.936, 2.401, 23.911], [7.256, 9.479, 19.796], [10.929, 5.922, 19.705], [7.182, 1.045, 19.055], [9.029, 7.728, 17.606], [9.186, 1.257, 24.337], [3.935, 6.178, 22.525], [7.437, 6.177, 22.525], [9.184, 8.946, 24.285], [9.186, 5.065, 22.812], [9.05, 9.966, 20.675], [10.936, 6.18, 22.521], [2.184, 1.255, 24.335], [4.0, 0.813, 19.774], [1.555, 7.678, 20.083], [5.547, -0.27, 20.71], [0.688, 2.651, 20.329], [3.936, 7.652, 23.912], [5.685, 1.255, 24.337], [11.1, 0.89, 19.261], [10.962, 3.98, 18.98], [10.935, 0.929, 22.525], [4.411, 1.376, 17.904], [7.46, 6.178, 17.947], [5.686, 6.505, 24.337], [5.344, 6.28, 18.067], [7.435, 8.901, 22.329], [10.935, 3.652, 22.331], [7.585, 9.06, 17.908], [7.569, 5.918, 19.991], [10.89, 9.462, 20.046], [7.437, 7.65, 23.912], [2.1, 4.942, 20.729], [3.811, 6.365, 19.371], [5.681, 3.696, 24.286], [9.182, 3.697, 24.287], [10.575, 9.085, 18.068], [7.436, 0.928, 22.525], [6.522, 2.744, 16.126], [9.188, 6.505, 24.337], [5.685, -0.185, 22.812], [9.267, 5.114, 20.746], [2.754, 2.421, 20.074], [3.935, 3.652, 22.327], [3.972, 4.167, 20.151], [7.488, 2.425, 20.539], [2.184, -0.184, 22.81], [7.456, 3.78, 19.118], [5.685, 5.066, 22.813], [5.685, 8.946, 24.285], [9.184, -0.184, 22.812], [7.435, 3.65, 22.329], [10.69, 6.334, 17.768], [3.533, 8.152, 20.268], [2.184, 8.946, 24.283], [9.337, 2.158, 20.848], [9.173, 7.374, 19.714], [3.936, 8.9, 22.328], [10.936, 2.401, 23.913], [6.038, 2.546, 17.956], [2.185, 5.066, 22.813], [2.184, 6.505, 24.337], [1.308, 0.806, 13.574], [1.282, 0.194, 17.167], [8.013, 1.62, 13.858], [7.199, 5.634, 14.806], [9.99, 9.445, 13.21], [2.338, -0.387, 20.726], [4.943, 9.605, 16.04], [3.525, 3.837, 15.558], [9.306, 7.474, 15.653], [0.853, 6.818, 15.544], [9.516, 3.376, 16.763], [4.815, 6.696, 16.342], [0.416, 6.216, 9.147], [4.816, 4.268, 18.19]]}, "run_times": ["melt and quench of 2 cells with the learned potential PET-MAD, 64 runs (157 atoms): 2,016 to 4,639 s each on 4 vCPUs (AMD EPYC, Intel Xeon).", "r²SCAN relaxation, 127 runs (157 atoms): 111 to 1,214 s each on 16 vCPUs (AMD EPYC, Intel Xeon).", "HSE06 single point, 4 runs (157 atoms): 427 to 659 s each on 16 vCPUs (AMD EPYC)."]}